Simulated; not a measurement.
{"formula": "Ba2CuGa", "space_group": "P2_1/m", "property": "optical response and colour of a metal", "method": {"name": "r²SCAN", "program": "dft", "known_error": "In our tests on 21 metals, its reflectance near 633 nm missed the measured one by 4 percentage points in the median, but by 19 to 28 in copper, TiN and AuAl₂, and in an earlier test by 38 in VN."}, "notes": ["The spectrum is that of independent particles, without local fields or spin–orbit coupling. The free electrons' damping isn't calculated, but taken as 0.1 eV. The transitions between bands are smeared by 0.1 eV, and their lifetimes, which would smooth peaks and dips, are left out.", "A reflectance is a flat surface's at normal incidence, and the colour is that of its mirror reflection in daylight. They and ε are means over polarisations. The film is free-standing and has that mean ε, and the sunlight is AM1.5G. The sphere is far smaller than the wavelength, and a value for a range is a mean over photon energy.", "r²SCAN puts the filled d bands of Cu too high, so any transitions from them begin too low, in a true metal by some tenths of an eV.", "The lowest plasmon is taken as the first energy at which ε₁ rises through zero with an ε₂ under 2, or under 5 if that zero is sharp. The strongest peak of energy loss can lie far higher. Over 8 eV ε₁ often grazes zero, so the plasmon can be many eV wide, and another zero could have counted. Its energy hasn't been tested against measurement."], "caution": "The crystal's structure or ground state is in some doubt; see the notes after the results.", "structure": {"cell": {"a": 6.014, "b": 4.626, "c": 9.554, "beta": 98.2}, "sites": [["Ba", "2e", 0.2321, 0.25, 0.4369], ["Ba", "2e", 0.7254, 0.25, 0.9127], ["Cu", "2e", 0.1918, 0.25, 0.7717], ["Ga", "2e", 0.7047, 0.25, 0.2621]], "relaxed_in": "r²SCAN", "starting_structure": "a guess, made by putting other elements into a known structure and scaling its cell"}, "values": {"unscreened_plasma_energy_of_free_electrons_eV": 1.94, "least_unscreened_plasma_energy_over_polarisations_eV": 1.41, "polarisation_of_plasmon_and_onset": "in the direction in which the crystal conducts best", "lowest_plasmon_eV": 8.38, "interband_onset_eV": null, "reflectance_percent": {"450 nm": 45, "550 nm": 52, "633 nm": 52, "650 nm": 51}, "permittivity_at_633_nm": {"ε1": 0.56, "ε2": 16}, "interband_ε2": {"0.5 eV": 47, "0.75 eV": 30, "1 eV": 19, "1.25 eV": 16, "1.5 eV": 17, "2 eV": 16, "3 eV": 8.7, "5 eV": 3.2}, "colour_CIELAB": {"L*": 77, "a*": -1, "b*": 5, "C*": 5}, "sunlight_absorbed_by_an_opaque_piece_percent": 49, "daylight_through_a_10_nm_film_percent": 31, "width_of_hyperbolic_range_eV": 0.0, "absorption_of_a_small_sphere_in_water_um2_per_um3": {"400 to 700 nm": 22, "700 to 1350 nm": 6.4}, "mean_interband_ε2_from_800_to_2500_nm": 24}, "ground_state": {"method": "r²SCAN", "program": "dft", "energy_above_hull_meV_per_atom": 26, "magnetic_order": "none"}, "notes_on_the_results": {"notes": ["The free electrons' plasma energy is 1.94 eV (2.4 along b, 1.8 at 21° from c and 1.4 at 13° from a). The plasmon is given for light polarised in the direction in which the crystal conducts best. With the transitions between bands, the lowest plasmon lies at 8.38 eV, where that polarisation's ε₁ rises through zero and ε₂, with the free electrons' part, is 0.67.", "For light polarised in the direction in which the crystal conducts best, the ε₂ of the transitions between bands is already over 1 at 0.3 eV, the lowest energy that is looked at, so no onset is given. A clear window, in which it stays under 1 just above the plasmon, is looked for only where the plasmon lies under 5 eV.", "At 633 nm, by axis, ε is −5.8 + 14i along b, 1.6 + 15i at 32° from c and 5.9 + 20i at 24° from a. Depending on the polarisation, the reflectance runs from 47 to 58%, a contrast of 10 points by the unrounded values.", "The absorption of a small sphere of it in water has no strong, clear peak between 0.5 and 5 eV, but rises to 148 μm² per μm³ by 5 eV. The sphere's plasmon needs ε₁ near −3.5 and a small ε₂.", "From 0.3 eV, the lowest energy that is looked at, to 2.37 eV, ε₁ is negative for one polarisation and positive for another, and that is the widest of several such stretches. But to count as hyperbolic it has to be larger in size than ε₂ in both, and no such range is 0.05 eV wide. Within that stretch it comes nearest at 0.96 eV, where ε is −17 + 29i along b and 12 + 14i at 14° from a.", "The remaining notes are on the crystal's structure and ground state.", "Another structure of this formula, one from Alexandria in space group Cm, lies 12 meV per atom below the crystal."]}, "run_times": {"this_property": ["r²SCAN single point with independent-particle optics (8 atoms, 224 k-points, 112-point k-mesh for the optics, 144 bands, k·p interpolation between the k-points): 2.8 min on 4 vCPUs (Intel Xeon)."]}}